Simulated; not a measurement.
{"formula": "Hg3AsO4", "space_group": "P2_1/c", "property": "band gap", "method": {"name": "HSE06, without phonons or spin–orbit coupling, but for the values that name the coupling", "program": "dft", "known_error": "In our tests on 150 semiconductors to which it gave 1 to 4 eV, HSE06 missed the measured gap by 0.3 eV on average, and was up to about 1 eV too narrow in ionic ones."}, "notes": ["The change that spin–orbit coupling makes to the gap is from HSE06 made self-consistent with it.", "Coordinates of k are in the reciprocal axes of the conventional cell."], "values": {"band_gap_eV": 1.66, "gap_type": "indirect", "valence_top_at": "zone-boundary point k = (0.5, 0, 0)", "conduction_bottom_at": "Γ", "least_direct_gap_eV": 2.15, "least_direct_gap_at": "Γ", "band_gap_with_spin_orbit_eV": 1.67, "least_direct_gap_with_spin_orbit_eV": 2.16}, "structure": {"cell": {"a": 8.967, "b": 5.121, "c": 14.435, "beta": 122.71}, "sites": [["Hg", "4e", 0.036, 0.1511, 0.0801], ["Hg", "4e", 0.2777, 0.1569, 0.4634], ["Hg", "4e", 0.4492, 0.6624, 0.1241], ["As", "4e", 0.2301, 0.632, 0.2737], ["O", "4e", 0.0478, 0.5241, 0.155], ["O", "4e", 0.2231, 0.5374, 0.384], ["O", "4e", 0.236, 0.5395, 0.7704], ["O", "4e", 0.4141, 0.5105, 0.2809]], "relaxed_in": "r²SCAN", "starting_structure": "a measured one from the Crystallography Open Database"}, "ground_state": {"method": "r²SCAN", "program": "dft", "energy_above_hull_meV_per_atom": 0, "band_gap_eV": 1.09, "band_gap_with_spin_orbit_eV": 1.09, "magnetic_order": "none"}, "run_times": {"this_property": ["HSE06 single point with band energies (32 atoms, 30 k-points, bands at 2 k-points): 65 s on 32 vCPUs (AMD EPYC).", "HSE06 single point (32 atoms, 8 k-points): 29 s on 16 vCPUs (AMD EPYC).", "HSE06+SOC single point (32 atoms, 8 k-points): 2.7 min on 32 vCPUs (AMD EPYC).", "Together these used 2.1 vCPU-hours."]}}